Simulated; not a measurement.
{"formula": "Ca3ZrSi2O9", "space_group": "P2_1/c", "property": "relaxed structure and ground state", "method": {"name": "revPBE+D3", "program": "dft", "in_general": "The crystal is relaxed with density functional theory in a plane-wave PAW code, using revPBE+D3, with spin. That is revPBE, a GGA functional, with the D3(BJ) correction for dispersion forces. DFT starts from a learned potential's guess (PET-MAD or PET-OMat) where that lies near the starting structure, and from the starting structure too where the guess goes far. A few collinear magnetic orders are tried wherever a moment survives, and the relaxation keeps the starting symmetry unless such an order lowers it. All this is at 0 K, for perfectly ordered crystals, without zero-point energy, spin–orbit coupling or a Hubbard U."}, "values": {"volume_Å3_per_atom": 13.09, "density_g_per_cm3": 3.48, "formation_energy_eV_per_atom": -3.134, "band_gap_eV": 4.73, "least_direct_gap_eV": 4.75, "magnetic_order": "none"}, "structure": {"cell": {"a": 7.383, "b": 10.193, "c": 10.435, "beta": 91.12}, "sites": [["Ca", "4e", 0.118, 0.171, 0.0883], ["Ca", "4e", 0.3645, 0.0791, 0.388], ["Ca", "4e", 0.3736, 0.694, 0.3999], ["Zr", "4e", 0.1228, 0.565, 0.1139], ["Si", "4e", 0.1667, 0.6228, 0.6827], ["Si", "4e", 0.4004, 0.1346, 0.8096], ["O", "4e", 0.0847, 0.0056, 0.2537], ["O", "4e", 0.0954, 0.1116, 0.5119], ["O", "4e", 0.104, 0.7364, 0.243], ["O", "4e", 0.142, 0.6165, 0.5291], ["O", "4e", 0.3044, 0.5014, 0.2632], ["O", "4e", 0.3431, 0.6096, 0.0151], ["O", "4e", 0.3546, 0.2342, 0.2254], ["O", "4e", 0.3786, 0.1657, 0.9605], ["O", "4e", 0.3838, 0.6049, 0.7271]], "relaxed_in": "revPBE+D3", "starting_structure": "a measured one from the Crystallography Open Database", "before_relaxation": {"space_group": "P2_1/c", "cell": {"a": 7.36, "b": 10.177, "c": 10.451, "beta": 90.87}, "sites": [["Ca", "4e", 0.1198, 0.1744, 0.0884], ["Ca", "4e", 0.3699, 0.0807, 0.3845], ["Ca", "4e", 0.3753, 0.693, 0.4006], ["Zr", "4e", 0.1245, 0.5629, 0.1148], ["Si", "4e", 0.166, 0.624, 0.6811], ["Si", "4e", 0.4, 0.135, 0.8074], ["O", "4e", 0.0825, 0.0033, 0.2541], ["O", "4e", 0.0976, 0.1113, 0.5056], ["O", "4e", 0.1069, 0.7366, 0.2432], ["O", "4e", 0.1391, 0.6206, 0.531], ["O", "4e", 0.3119, 0.501, 0.2603], ["O", "4e", 0.3404, 0.609, 0.0117], ["O", "4e", 0.3557, 0.2356, 0.2253], ["O", "4e", 0.3791, 0.1636, 0.9566], ["O", "4e", 0.3824, 0.6058, 0.7243]]}}, "measured": ["Measured at an unlisted temperature: a = 7.360 Å, b = 10.177 Å, c = 10.451 Å and β = 90.87° (Journal of Solid State Chemistry, 1995; COD 9012205). The relaxed volume is 0.3% larger. In the measured cell, the relaxed fractional coordinates put every atom within 0.07 Å of its measured place."], "notes_on_the_results": {"notes": ["Relaxed Ca₃ZrSi₂O₉: space group P2_1/c, 60 atoms in the primitive cell, 13.09 Å³ per atom, 3.48 g/cm³", "Neighbours: Ca1 has 7 O (6 at 2.32 to 2.52 and 1 at 3.00 Å). Ca2 has 8 O (7 at 2.32 to 2.71 and 1 at 3.04 Å) and 1 Si at 3.04 Å. Ca3 has 7 O at 2.33 to 2.73 Å. Zr has 6 O at 2.00 to 2.21 Å [ZrO₆ octahedron, uneven bonds, angles 77 to 104°]. Si1 and Si2 have 4 O at 1.61 to 1.67 Å [SiO₄ tetrahedron, angles 99 to 117°]. O1 and O3 have 1 Si at 1.63 to 1.64 Å, 1 Zr at 2.17 to 2.21 Å and 2 Ca at 2.43 to 2.59 Å. O2 has 2 Zr at 2.10 and 2.11 Å (101° apart) and 2 Ca at 2.36 and 2.41 Å. O4 and O8 have 1 Si at 1.61 to 1.62 Å and 3 Ca (2 at 2.32 to 2.36 and 1 at 2.71 to 3.00 Å). O5 has 1 Si at 1.63 Å, 1 Zr at 2.14 Å (Si–O–Zr 138°) and 2 Ca at 2.47 and 3.04 Å. O6 has 1 Zr at 2.00 Å and 3 Ca (1 at 2.34, 1 at 2.35 and 1 at 2.39 Å). O7 has 1 Si at 1.63 Å and 3 Ca (1 at 2.32, 1 at 2.33 and 1 at 2.45 Å). O9 has 2 Si at 1.67 Å (146° apart) and 2 Ca at 2.52 and 2.73 Å. The shortest Si–Si distance is 3.20 Å, Zr–Zr 3.25 Å, Zr–Si 3.28 Å, Ca–Zr 3.33 Å and Ca–Ca 3.45 Å.", "Formation energy: −3.134 eV per atom, from fcc Ca (space group Fm-3m), hcp Zr (space group P6_3/mmc), Si (space group Fd-3m) and O₂ molecules.", "Magnetism: no moments survive from a start with parallel spins.", "Band gap (revPBE+D3): 4.73 eV, indirect, from a point near k = (0.5, 0.3, 0) to Γ. The least direct gap is 4.75 eV, at a point near k = (0.5, 0.33, 0). Here k is in the reciprocal axes of the conventional cell."]}, "run_times": {"this_calculation": ["The learned potential PET-MAD, first guess at the structure, which DFT may not use (60 atoms): 19 s on 4 vCPUs (AMD EPYC).", "revPBE+D3 single point, 2 runs (60 atoms): 14 s (12 k-points, spin-polarised) and 16 s (54 k-points) on 16 vCPUs (AMD EPYC).", "revPBE+D3 relaxation (60 atoms, 12 k-points, 7 steps): 29 s on 16 vCPUs (AMD EPYC).", "revPBE+D3 single point with band energies, 2 runs (60 atoms, 12 k-points): 15 s (bands at 15 k-points) and 3.1 min (bands at 60 k-points) on 16 vCPUs.", "s-dftd3, D3 dispersion energies at several volumes (60 atoms): 1 s on 4 vCPUs (AMD EPYC).", "Together these used 70 vCPU-minutes."]}}